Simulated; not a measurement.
{"formula": "Ti4V3Mn5", "space_group": "Amm2", "property": "relaxed structure and formation energy", "method": {"name": "r²SCAN", "program": "dft", "known_error": "On magnetic metals in our tests, it missed measured formation enthalpies by 0.08 eV per atom and volumes by 2% on average. Its competing phases and elements may have used any of our builds. Put on one zero, their energies agreed within 0.13 meV per atom in nine of ten, but about one magnetic run in fifty ended in another state."}, "notes": ["A learned potential took the relaxation's first steps, and DFT finished it. No distortion of lower symmetry was looked for, except any that an order of spins or orbitals brings, so the crystal may be unstable against one.", "The hull is built from a list of measured and predicted phases of these elements, in the same method. Most of those were relaxed by a learned potential and then loosely by DFT, which in a few left the potential's cell as it was.", "In our tests the cohesive energies of 22 transition metals missed by 0.4 eV per atom on average, and a compound carries its elements' errors in proportion.", "The states at the Fermi level are averaged over about 0.1 eV.", "A label such as Ti1 counts that element's sites, in the structure's order.", "The formation energy is relative to ω-Ti (lower in r²SCAN than its usual form), bcc V and antiferromagnetic δ-Mn (lower in r²SCAN than its usual form).", "Our list of phases has no other structure of this formula, so none was compared.", "r²SCAN can give a metal moments that are too large, or that the real one lacks, and can choose the wrong order."], "values": {"formation_energy_eV_per_atom": -0.136, "energy_above_hull_meV_per_atom": 24, "cohesive_energy_eV_per_atom": 4.21, "band_gap_eV": 0.0, "states_at_fermi_level_per_eV_per_atom": 0.48, "unenhanced_sommerfeld_coefficient_mJ_per_K2_per_mol_of_atoms": 1.14, "density_g_per_cm3": 6.04, "volume_Å3_per_atom": 14.17, "magnetic_order": "ferrimagnetic", "kind_of_order_is_decided_in_this_method": true, "net_moment_μB_per_formula_unit": 4.08, "dimensions_of_bonding": 3, "is_polar": true, "nearest_neighbours_Å": {"V–Mn": 2.37, "Ti–Mn": 2.75, "Ti–Ti": 2.81}, "neighbours": {"Ti1": "7 Mn at 2.75 to 2.92 Å, 5 V (1 at 2.91, 2 at 2.95 and 2 at 2.98 Å) and 4 Ti (1 at 2.96, 1 at 3.03 and 2 at 3.09 Å)", "Ti2": "4 Ti (1 at 2.81, 1 at 3.03 and 2 at 3.09 Å), 4 V (1 at 2.81, 1 at 2.94 and 2 at 2.96 Å) and 8 Mn (2 at 2.83, 4 at 2.88 and 2 at 2.92 Å)", "V1": "4 Mn (2 at 2.44 and 2 at 2.58 Å), 2 V at 2.49 Å and 6 Ti (2 at 2.81 and 4 at 2.95 Å) [icosahedron]", "V2": "5 Mn (1 at 2.37, 2 at 2.41 and 2 at 2.47 Å), 1 V at 2.49 Å and 6 Ti at 2.91 to 2.98 Å [icosahedron]", "Mn1 and Mn3": "2 V at 2.37 to 2.41 Å, 4 Mn at 2.43 to 2.63 Å and 6 Ti at 2.75 to 2.92 Å [icosahedron]", "Mn2": "4 V (1 at 2.44, 2 at 2.47 and 1 at 2.58 Å), 2 Mn at 2.51 and 2.60 Å and 6 Ti (2 at 2.83, 2 at 2.91 and 2 at 2.92 Å) [icosahedron]"}, "lowest_mixture_of_other_formulas": [{"formula": "TiV2Mn3", "space_group": "P4/mmm", "share_of_atoms": 0.667, "formation_energy_eV_per_atom": -0.199, "structure_is_from": "OQMD"}, {"formula": "Ti2VMn3", "space_group": "P4/mmm", "share_of_atoms": 0.167, "formation_energy_eV_per_atom": -0.166, "structure_is_from": "Alexandria"}, {"formula": "Ti", "share_of_atoms": 0.167}], "energy_above_that_mixture_meV_per_atom": 24}, "structure": {"cell": {"a": 7.693, "b": 5.115, "c": 8.643}, "sites": [["Ti", "4c", 0.1922, 0, 0], ["Ti", "4c", 0.3173, 0, 0.3319], ["V", "2a", 0, 0, 0.494], ["V", "4c", 0.257, 0, 0.6683], ["Mn", "2b", 0.5, 0, 0.8374], ["Mn", "4d", 0, 0.2454, 0.2512], ["Mn", "4e", 0.5, 0.2425, 0.0796]], "relaxed_in": "r²SCAN", "before_relaxation": {"source": "a calculated one from the Materials Project", "space_group": "Amm2", "cell": {"a": 7.862, "b": 4.815, "c": 8.394}, "sites": [["Ti", "4c", 0.1909, 0, 0], ["Ti", "4c", 0.3158, 0, 0.3326], ["V", "2a", 0, 0, 0.4935], ["V", "4c", 0.2588, 0, 0.6696], ["Mn", "2b", 0.5, 0, 0.8399], ["Mn", "4d", 0, 0.2428, 0.249], ["Mn", "4e", 0.5, 0.238, 0.0791]]}}, "run_times": {"relaxation_and_ground_state": ["r²SCAN single point (12 atoms, 75 k-points, spin-polarised): 36 s on 4 vCPUs (AMD EPYC 9R45).", "r²SCAN single point, 2 runs (12 atoms, spin-polarised, light settings): 44 s (288 k-points) and 63 s (240 k-points) on 16 vCPUs (AMD EPYC).", "r²SCAN relaxation (12 atoms, 256 k-points, spin-polarised, 7 steps): 2.4 min on 16 vCPUs (AMD EPYC).", "r²SCAN relaxation (12 atoms, 240 k-points, 7 steps): 52 s on 4 vCPUs (AMD EPYC).", "r²SCAN single point (12 atoms, 288 k-points, light settings): 26 s on 4 vCPUs (AMD EPYC).", "r²SCAN single point, 50 runs (spin-polarised): from 12 s (12 atoms, 288 k-points, light settings) to 5.3 min (24 atoms, 144 k-points, light settings) on 16 vCPUs (AMD EPYC), summing to 35 min.", "r²SCAN single point (12 atoms, 600 k-points, spin-polarised): 31 s on 16 vCPUs (AMD EPYC).", "r²SCAN relaxation, 2 runs (spin-polarised): 49 s (24 atoms, 120 k-points, 6 steps) and 82 s (12 atoms, 240 k-points, 7 steps) on 16 vCPUs (AMD EPYC).", "r²SCAN single point with band energies (12 atoms, 600 k-points, bands at 244 k-points, spin-polarised): 5 s on one H100 GPU.", "Together these used 11 vCPU-hours and 5 s of an H100."]}}